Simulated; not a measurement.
{"formula": "Ba4La3F17", "space_group": "P1", "property": "doping limits", "method": {"name": "r²SCAN supercells of the charged native defects, at one k-point, corrected for their size, and set against HSE06's band edges", "program": "VASP 6.6.1, with our DFT code for the band edges and the permittivity, and pydefect 0.10.1 for the correction", "known_error": "Where two crystals' limits differed by 0.75 eV or more, the one with the lower value had reached the higher measured carrier density in 26 of 26 p-type pairs, mostly against three oxides, and 36 of 47 n-type ones, and in wide gaps the limits can be too hopeful by 0.7 eV or more."}, "notes": ["A limit is the Fermi level at which the first of these native defects costs nothing, and says nothing of whether a dopant dissolves or is shallow. The growth may be as rich in F as the element is at 0 K, and isn't limited by the hot gas.", "The remaining notes are on the crystal's structure and ground state.", "The gap of a halide in r²SCAN is typically 25 to 35% too narrow, by our tests."], "caution": "Some of these results are doubtful; see the notes after them.", "structure": {"cell": {"a": 9.575, "b": 9.58, "c": 9.618, "alpha": 73.19, "beta": 72.69, "gamma": 72.92}, "sites": [["Ba", "1a", 0, 0, 0], ["Ba", "1a", 0.0385, 0.6337, 0.7905], ["Ba", "1a", 0.4296, 0.8388, 0.6953], ["Ba", "1a", 0.4717, 0.473, 0.4725], ["Ba", "1a", 0.6248, 0.7884, 0.0478], ["Ba", "1a", 0.6755, 0.4254, 0.8497], ["Ba", "1a", 0.7802, 0.0441, 0.6344], ["Ba", "1a", 0.8422, 0.6804, 0.425], ["La", "1a", 0.1157, 0.2763, 0.5822], ["La", "1a", 0.1969, 0.8938, 0.3498], ["La", "1a", 0.2624, 0.5638, 0.1227], ["La", "1a", 0.3387, 0.2129, 0.9074], ["La", "1a", 0.5791, 0.1249, 0.2713], ["La", "1a", 0.9097, 0.3534, 0.1942], ["F", "1a", 0.0092, 0.5758, 0.116], ["F", "1a", 0.0648, 0.2899, 0.9604], ["F", "1a", 0.0849, 0.7787, 0.2252], ["F", "1a", 0.1178, 0.0472, 0.5296], ["F", "1a", 0.1815, 0.4914, 0.3946], ["F", "1a", 0.1888, 0.762, 0.9057], ["F", "1a", 0.2053, 0.3045, 0.1642], ["F", "1a", 0.2261, 0.0891, 0.7778], ["F", "1a", 0.2441, 0.3903, 0.6911], ["F", "1a", 0.2735, 0.992, 0.0828], ["F", "1a", 0.2805, 0.7198, 0.5664], ["F", "1a", 0.3502, 0.4618, 0.9009], ["F", "1a", 0.3792, 0.6889, 0.2481], ["F", "1a", 0.3842, 0.199, 0.4781], ["F", "1a", 0.4348, 0.9413, 0.3254], ["F", "1a", 0.4749, 0.6575, 0.9536], ["F", "1a", 0.4844, 0.3915, 0.19], ["F", "1a", 0.518, -0.0018, 0.8255], ["F", "1a", 0.541, 0.149, 0.03], ["F", "1a", 0.5613, 0.2816, 0.7122], ["F", "1a", 0.5984, 0.5975, 0.5995], ["F", "1a", 0.6526, 0.9442, 0.4826], ["F", "1a", 0.6977, 0.2483, 0.3842], ["F", "1a", 0.7101, 0.566, 0.2821], ["F", "1a", 0.7242, 0.748, 0.7438], ["F", "1a", 0.7579, 0.9072, 0.1907], ["F", "1a", 0.7814, 0.2275, 0.0888], ["F", "1a", 0.8076, 0.5287, 0.9924], ["F", "1a", 0.8703, 0.8792, 0.8751], ["F", "1a", 0.8996, 0.1917, 0.7596], ["F", "1a", 0.9351, 0.4864, 0.6631], ["F", "1a", 0.9318, 0.3595, 0.4335], ["F", "1a", 0.9867, 0.0822, 0.2741], ["F", "1a", 0.9857, 0.8138, 0.5294]], "relaxed_in": "r²SCAN", "starting_structure": "a guess, made by putting other elements into another crystal's structure, and relaxing or resizing it with learned potentials"}, "values": {"host_band_gap_eV": 8.28, "p_type_limit_above_valence_band_eV": 0.8, "n_type_limit_below_conduction_band_eV": 1.39, "growth_for_these_limits": "the best for each doping", "are_only_lower_bounds": true}, "ground_state": {"method": "r²SCAN", "program": "our DFT code", "energy_above_hull_meV_per_atom": 0, "magnetic_order": "none"}, "notes_on_the_results": {"notes": ["The limits are from vacancies of Ba, La and F; interstitial Ba, La and F; the antisites F on Ba, F on La, Ba on F, La on F, La on Ba and Ba on La. Of the sites of Ba, La and F, only three each were calculated. Net charges are in brackets, with any spin. With its electrons paired, each is taken at its usual charges, or, if it has none, at growing charges of both signs, up to one that is too great for it, and beyond 4 only as far as its ions' full charges lead. Unpaired electrons are tried where one of those states has a level for them. A listed state needn't be the defect's stable one anywhere in the gap, and at a high charge may include carriers that the host traps beside it. The supercell has 48 atoms, and its images lie 9.6 Å apart. There, at one mean-value k-point, away from Γ, VASP relaxed 123 defect structures with PBEsol, and then, with r²SCAN, each defect's best at each charge that it held. A relaxation stops, often at its first step in the second functional, once it is predicted to gain under 4 meV more in the first or 8 meV in the second, and that gain is counted. One that runs out of steps may have up to 50 meV left. The size correction (after Kumagai and Oba) uses a static permittivity of 13.8 to 17.8 by axis.", "Aligned by the mean electrostatic potential, HSE06's valence-band top lies 1.00 eV below r²SCAN's, and its conduction-band bottom 0.62 eV above r²SCAN's, whose gap is 6.66 eV with the supercell's settings. The chemical potentials are bounded by the crystal's competing phases, calculated in our DFT code with r²SCAN at 0 K. Any lower form of its own formula is ignored.", "p-type limit: 0.80 eV, counted from the valence-band top into the gap. With the Fermi level there, the F vacancy (+) costs nothing. This is in the growth that favours p-type doping most, with chemical potentials, counted from the elements at 0 K, of −12.55 eV for Ba, −18.15 eV for La and 0.00 eV for F, in equilibrium with F₂ and solid BaF₂ from the Materials Project.", "In that growth, with the Fermi level at the valence-band top, the formation energies, in the order in which the donors would pin it, are −0.80 eV for the F vacancy (+), −0.46 eV for La on Ba (+), 0.21 eV for interstitial F (+), 3.85 eV for La on F (4+), 3.75 eV for Ba on F (3+), 3.98 eV for interstitial La (3+), 1.49 eV for F on La (+, spin 1/2), 3.84 eV for interstitial Ba (2+), 9.81 eV for La on F (3+, spin 1/2), 10.03 eV for interstitial La (2+, spin 1/2), 10.28 eV for Ba on F (2+, spin 1/2), 16.32 eV for La on F (2+), 10.53 eV for interstitial Ba (+, spin 1/2), 16.99 eV for Ba on F (+) and 22.74 eV for La on F (+, spin 1/2). Around the F vacancy (+), one F atom nearby moves 2.6 Å, into the empty site (so that the vacancy is then on that atom's site), and then has 1 La at 2.52 Å, 3 Ba at 2.69 to 2.80 Å and 4 F at 2.75 to 2.96 Å.", "n-type limit: 1.39 eV, counted from the conduction-band bottom into the gap. With the Fermi level there, interstitial F (−) costs nothing. This is in the growth that favours n-type doping most, with chemical potentials, counted from the elements at 0 K, of −0.45 eV for Ba, 0.00 eV for La and −6.05 eV for F, in equilibrium with elemental La and solid BaF₂ from the Materials Project.", "In that growth, with the Fermi level at the conduction-band bottom, the formation energies, in the order in which the acceptors would pin it, are −1.39 eV for interstitial F (−), −0.85 eV for Ba on La (−), −1.95 eV for F on Ba (3−), −1.13 eV for the Ba vacancy (2−), −1.80 eV for F on La (4−), −1.71 eV for the La vacancy (4−, spin 1/2), −1.27 eV for the La vacancy (3−), −0.42 eV for the F vacancy (−), 5.27 eV for F on La (3−, spin 1/2), 5.26 eV for F on Ba (2−, spin 1/2), 5.45 eV for Ba on F (−), 11.37 eV for F on La (2−) and 11.68 eV for F on Ba (−). For a lower form of F on Ba (3−), a lower form of F on La (4−), a lower form of Ba on F (−), Ba on F (3−), La on F (2−), La on F (4−), La on F (−) and La on F (3−) there is only a rough estimate from PBEsol, by which each would pin the Fermi level later. Interstitial F (−) has 3 La at 2.49 to 2.56 Å and 4 F at 2.57 to 2.66 Å.", "HSE06 often falls short in a gap this wide. DD-RSH-CAM, a hybrid whose exact exchange follows the crystal's screening in r²SCAN, puts the band edges 11.5 eV apart, by our DFT code and without spin–orbit coupling. With its edges in place of HSE06's, the same defects would give a p-type limit of 3.21 eV and an n-type limit of 2.23 eV. That can't be trusted across so large a difference, but the limits from HSE06 are probably too hopeful.", "F on Ba (+), F on La (2+) and the Ba vacancy (−) are left out, since each doesn't hold that charge here, and takes electrons from the valence band or from distant atoms. Interstitial F (2−), F on Ba (4−) and F on La (5−) are left out, since each doesn't hold that charge here, and gives electrons to the conduction band or to distant atoms. Whether a defect holds a charge was tested only in PBEsol or r²SCAN, so a state that is left out might be held with the Fermi level between r²SCAN's band edge and HSE06's. The p-type limit lies beyond r²SCAN's own band edge, so such a state could pin the Fermi level sooner. One of the runs for F on Ba (3−) gave no usable energy, so a cheaper form may have been missed.", "A self-trapped hole in the perfect crystal, which isn't counted here, costs nothing with the Fermi level 1.97 eV above the valence-band top, so by this method it pins the Fermi level there first."]}, "run_times": {"this_property": ["Our DFT code, r²SCAN single point (48 atoms, 12 k-points): 8 s on 16 vCPUs (AMD EPYC).", "Our DFT code, HSE06 single point with band energies (48 atoms, 8 k-points, bands at 1 k-point): 7.0 min on 32 vCPUs (Intel Xeon).", "Our DFT code, r²SCAN single point with band energies (48 atoms, 3×3×3 k-mesh, bands at 4 k-points): 21 s on 16 vCPUs (Intel Xeon).", "Our DFT code, r²SCAN DFPT Γ-point phonons, permittivity and Born charges with their ground state (48 atoms, 12 k-points, further k-points of its own for the field's response): 6.0 min on 16 vCPUs (Intel Xeon).", "pydefect, finite-size charge corrections, 153 runs: 1 to 4 s each on 4 vCPUs, summing to 6.1 min.", "Our DFT code, r²SCAN DFPT permittivity and Born charges with their ground state (48 atoms, 12 k-points, further k-points of its own for the field's response): 83 s on 16 vCPUs (Intel Xeon).", "Our DFT code, RPA@r²SCAN dielectric matrix at one q-point with its ground state (48 atoms, 1 k-point, 3,275 empty bands, 100 eV screening cutoff): 1.8 min on 16 vCPUs (AMD EPYC).", "Our DFT code, DD-RSH-CAM single point (48 atoms, 8 k-points): 9.0 min on 32 vCPUs (Intel Xeon).", "Our DFT code, DD-RSH-CAM's screened stand-in single point with band energies (48 atoms, 8 k-points, bands at 1 k-point): 4.5 min on 32 vCPUs (AMD EPYC).", "Its runs, timed or not, include those on the perfect crystal, and any on an element, but not those behind its hull of competing phases."]}}